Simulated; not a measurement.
{"formula": "LiGeBO4", "space_group": "I-4", "property": "point defect", "of": {"defect": "Sb on Ge's site"}, "method": {"name": "r²SCAN supercell at one k-point, searched from several starting structures in PBEsol, relaxed in VASP, given its energies by single points in our DFT code, corrected for its size, and set against HSE06's band edges", "program": "VASP 6.6.1 for the supercells' structures, with our DFT code for their energies, our DFT code for the band edges and the permittivity, and pydefect 0.10.1 for the correction", "known_error": "Twenty donors' levels were 0.15 eV from measured ones on average, but the seven deeper than 0.1 eV were 0.4 off and the worst 1.4; formation energies were 0.5 eV off for Schottky and Frenkel pairs, nearly all in halides, and a like calculation of neutral oxygen vacancies was 0.8 eV off. All those tests but the oxygen vacancies' had VASP's energies for the supercells, and not our DFT code's. The cells weren't relaxed again in our DFT code, which would usually change the energies only slightly. A capture's relaxation and emission peak are more sensitive to that."}, "notes": ["Charges from +1 to −1 were calculated, in a supercell of 91 atoms whose images lie 10.1 Å apart. There, at one mean-value k-point, away from Γ, VASP relaxed eleven defect structures with PBEsol, and then, with r²SCAN, the best at each charge that the defect held. A relaxation stops, often at its first step in the second functional, once it is predicted to gain under 4 meV more in the first or 8 meV in the second, and that gain is counted. One that runs out of steps may have up to 50 meV left. The size correction (after Kumagai and Oba) uses a static permittivity of 6.0 to 6.9 by axis.", "The remaining notes are on the crystal's structure and ground state.", "The gap in r²SCAN is typically 20 to 30% too narrow, by our tests."], "caution": "Some of these results are doubtful; see the notes after them.", "structure": {"cell": {"a": 4.496, "c": 6.909}, "sites": [["Li", "2a", 0, 0, 0], ["Ge", "2b", 0, 0, 0.5], ["B", "2c", 0, 0.5, 0.25], ["O", "8g", 0.1706, 0.287, 0.3679]], "relaxed_in": "r²SCAN", "starting_structure": "a measured one from the Crystallography Open Database"}, "values": {"host_band_gap_eV": 6.79, "stable_charges": [1, -1], "further_charges_may_be_stable": true, "transition_levels": [{"charges": "+1/-1", "above_valence_band_eV": 3.96, "below_conduction_band_eV": 2.82}], "formation_energy_with_fermi_level_at_valence_band_top_eV": {"+1": -1.72, "0": 2.26, "-1": 6.21}, "formation_energy_with_fermi_level_in_mid_gap_eV": 1.68, "growth_for_these_energies": {"favours_the_defect": "most", "chemical_potentials_from_elements_at_0_K_eV": {"Sb": -0.39, "Ge": -1.39}, "in_equilibrium_with": ["solid LiBO₂ from the Materials Project", "solid Sb₂O₃ from the Materials Project", "solid Li₃B₇O₁₂ from the Materials Project", "solid LiSbO₃ from the Materials Project"]}, "capture_of_a_carrier": {"charge_before": -1, "captures": "hole", "zero_phonon_line_eV": 3.95, "relaxation_energy_eV": 1.62, "mean_phonon_energy_meV": 60, "huang_rhys_factor": 26.8, "classical_barrier_to_nonradiative_capture_eV": 0.83, "emission_peak_if_radiative_eV": 2.33, "emission_width_at_300_K_eV": 0.81}}, "ground_state": {"method": "r²SCAN", "program": "our DFT code", "energy_above_hull_meV_per_atom": 0, "magnetic_order": "none"}, "notes_on_the_results": {"notes": ["Aligned by the mean electrostatic potential, HSE06's valence-band top lies 0.88 eV below r²SCAN's, and its conduction-band bottom 0.38 eV above r²SCAN's, whose gap is 5.52 eV with the supercell's settings. Unless it is said below, a deep level stays put while those edges move, so its depth changes by that edge's shift.", "The formation energies and levels are from single points in our DFT code with r²SCAN, at the same k-point, on the structures that VASP relaxed: the perfect cell's and the defect's at charges of +1, 0 and −1. The elements' energies are our DFT code's too, as the chemical potentials are. The structures, the spins, the orbitals that decide which states count and the relaxation that follows a capture are VASP's. So are r²SCAN's own gap and band edges above, and the energy by which the perfect crystal traps a carrier, which therefore compares only roughly with the energies here.", "The level (+1/−1) takes more than one electron at once, but there the charge 0 lies 0.02 eV higher, so near that a negative U isn't shown.", "At a charge of +1, it has 4 O at 1.89 Å, where Ge had 4 O at 1.76 Å. At a charge of −1, it has 3 O at 1.99 to 2.02 Å, where Ge had 4 O at 1.76 Å (of which 1 O is now 2.59 Å away), and one O atom has moved 1.1 Å away from the defect's site.", "At a charge of −1 the defect can capture a hole from the valence-band top, which frees 3.95 eV. The atoms then move, by 5.4 amu^½ Å in mass-weighted distance, and give 1.62 eV to phonons, so the emission peaks at 2.33 eV. Of that relaxation, 0.35 eV is the correction for the cell's size, mostly for the ions' polarisation beyond it. The motion and its forces are only those within the cell. By the forces that set off that motion, the phonons' mean energy is 60 meV, and so the Huang–Rhys factor is 27. That makes the band 0.74 eV wide at half its height in the cold, and 0.81 eV at 300 K. The two states' parabolas cross 0.83 eV up, which is the classical barrier to capture without light. Any error in HSE06's gap passes into these energies. This capture is at the level (0/−1), 3.95 eV above the valence-band top and 2.84 eV below the conduction-band bottom. That isn't among the levels above, since the state at a charge of 0 misses being stable by 0.02 eV where it comes nearest. In that state, with one unpaired electron and 81% of the atoms' spin on one Sb and three O, it has 4 O at 1.98 to 2.03 Å, where Ge had 4 O at 1.76 Å. Stiff modes rule the phonons' mean energy, so the Huang–Rhys factor is a lower bound. The hole is taken from its band's edge, though by this method it first traps itself in this crystal, by 1.03 eV, which would lower the zero-phonon line by as much. In our tests in GaN, this method's emission peaks were 0.15 to 0.9 eV too low.", "O₂ is taken as no richer than at 1000 K and 1 bar, and all else is at 0 K. With the Fermi level less than 1.72 eV above the valence-band top, or less than 0.58 eV below the conduction-band bottom, its energy is below zero, so it would form until it had pushed the Fermi level back.", "Only the nearest neighbours are listed, so longer bonds may be left out. HSE06 often makes so wide a gap too narrow, by a few tenths of an eV or, in the widest, by over 2 eV, so levels may lie further from one edge or both than is given, and one just inside the true gap may be missed. The edges' error also passes into the formation energies of charged states, and of those with a shallow or localised carrier."]}, "run_times": {"this_property": ["Our DFT code, r²SCAN single point (7 atoms, 5×5×5 k-mesh): 3 s on 4 vCPUs (AMD EPYC 9R45).", "Our DFT code, HSE06 single point with band energies (7 atoms, 75 k-points, bands at 3 k-points): 15 s on 16 vCPUs (AMD EPYC).", "Our DFT code, r²SCAN single point with band energies (7 atoms, 245 k-points, bands at 4 k-points): 6 s on 4 vCPUs (AMD EPYC).", "Our DFT code, r²SCAN DFPT Γ-point phonons, permittivity and Born charges with their ground state (7 atoms, 5×5×5 k-mesh, further k-points of its own for the field's response): 13 s on 4 vCPUs (AMD EPYC 9R45).", "pydefect, finite-size charge corrections, 11 runs: 2 s each on 4 vCPUs (Intel Xeon), summing to 22 s.", "Our DFT code, r²SCAN single point, 4 runs (91 atoms, 1 k-point): from 22 s (charged cell) to 59 s (spin-polarised) on 4 vCPUs (Intel Xeon), summing to 2.8 min.", "Its runs, timed or not, include those on the perfect crystal, and any on an element, but not those behind its hull of competing phases."]}}